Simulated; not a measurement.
{"material": "Hg₀.₃₇₅Cd₀.₁₂₅Mg₀.₅S/GaP₀.₇₅Sb₀.₂₅ on MgS₀.₈₇₅Se₀.₁₂₅(110)", "family": "junctions between semiconductors of different families", "design": {"substrate": "MgS0.875Se0.125", "face": "110", "first": "Hg0.375Cd0.125Mg0.5S", "second": "GaP0.75Sb0.25"}, "junction": "Hg₀.₃₇₅Cd₀.₁₂₅Mg₀.₅S/GaP₀.₇₅Sb₀.₂₅ on MgS₀.₈₇₅Se₀.₁₂₅(110)", "substrate": "MgS0.875Se0.125", "face": "110", "method": "VASP. Each layer is strained to the substrate's lattice and relaxed in r²SCAN+rVV10. Its band edges are HSE06's, plus the shift that spin–orbit coupling gives the valence edge in r²SCAN. A superlattice of the two, relaxed in r²SCAN, lines them up. An alloy's conduction edge is the centre of its lowest unfolded valley. Its valence edge comes from the centre of its cell's three top levels, split again by the standard three-band formula, with its parents' calculated splitting under this strain and the cell's own strength of spin–orbit coupling.", "check_against_measurements": {"summary": "Against 14 measured junctions between families, the barrier for holes missed by 0.38 eV on average and by up to 0.75. Ten have germanium or its tin alloy as one side, six of them from one laboratory, and all ten steps came out too large in size. Only two join a III–V to a II–VI, and both came out about 0.2 eV too small. The other two, with silicon and copper chloride, came out 0.6 eV too small, and silicon-rich layers were left out of these rules after that was seen. Ten were measured on (001), where the offset depends on the interface's make-up, and all were calculated on (110). Barriers for electrons missed by 0.34 on average, their changes were no better than predicting none, and the gaps weren't scored.", "properties": {"barrier for holes": {"bar": "missed, with values 0.38 eV off on average against a bar of 0.34, though its error in a change is 0.17 where predicting no change has 0.49", "least_change_taken_as_resolved": "0.65 eV"}}, "failed": {"barrier for electrons": "an error in a change of 0.34 eV, against a bar of 0.17 and 0.33 for predicting no change"}}, "limits": "The atoms are at rest and the interfaces abrupt. Each layer is taken as coherent and uniform, whether or not it could be grown so. This method's gaps are mostly too small, by up to about 0.3 eV in cubic III–V compounds, 0.5 in cubic II–VI ones and 0.9 in ZnO, so it can close a narrow gap that is really open. Real interfaces between families mix and dope each other, which is left out. Against the centre of the top levels in cells of 256 atoms, in r²SCAN without spin–orbit coupling, an alloy's valence edge was mostly within 0.04 eV, but up to 0.12 too low in alloys of very unlike anions, whose highest, partly localised level lay up to 0.18 above it. The small cell also mixes the valleys, so the conduction edge can lie 0.3 eV above the cell's lowest level, and is then uncertain by about 0.1.", "definition": "A barrier is the step in energy that a carrier meets in passing from the first layer into the second, as the mean of the superlattice's two interfaces. For electrons it is the second layer's conduction edge less the first's, and for holes the first layer's valence edge less the second's.", "barriers_eV": {"HSE06": {"electrons": 0.701, "holes": -1.412}, "HSE06 with spin–orbit coupling": {"electrons": 0.701, "holes": -1.471}}, "alignment_as_calculated": "of type II, with electrons in the first layer and holes in the second, whose edges lie 0.74 eV apart", "first_layer": {"material": "Hg0.375Cd0.125Mg0.5S", "cell": "one special quasirandom structure of 32 atoms", "unstrained_a_by_Vegards_law_A": 5.772, "mean_strain_in_plane_percent": -1.54, "strain_along_growth_axis_percent": 1.52, "mean_tensile_stress_in_plane_GPa": -1.2, "mean_bond_lengths_A": {"Cd–S": 2.53, "Hg–S": 2.548, "Mg–S": 2.434}, "band_gap_eV": {"HSE06": 2.226, "HSE06 with spin–orbit coupling": 2.211}, "HSE06_valleys_above_conduction_edge_eV": {"Γ": [0.0], "L": [1.71, 1.69, 1.57, 1.65], "X": [2.09, 2.09, 1.97], "Δ": [2.21, 2.21, 2.07]}, "splitting_of_top_two_valence_bands_from_its_parents_under_this_strain_eV": 0.059, "small_cells_own_highest_level_above_the_valence_edge_eV": 0.026, "structure_before_relaxing": {"cell_A": [[8.037, 0.0, 0.0], [0.0, 11.366, 0.0], [0.0, 0.0, 8.239]], "symbols": ["Hg", "S", "Hg", "S", "Hg", "S", "Hg", "S", "Hg", "S", "Cd", "S", "Mg", "S", "Mg", "S", "Hg", "S", "Cd", "S", "Mg", "S", "Mg", "S", "Mg", "S", "Mg", "S", "Mg", "S", "Mg", "S"], "positions_A": [[0.0, 0.0, 1.03], [0.0, 1.421, 3.09], [2.009, 2.842, 3.09], [2.009, 4.262, 1.03], [0.0, 0.0, 5.15], [0.0, 1.421, 7.209], [2.009, 2.842, 7.209], [2.009, 4.262, 5.15], [0.0, 5.683, 1.03], [0.0, 7.104, 3.09], [2.009, 8.524, 3.09], [2.009, 9.945, 1.03], [0.0, 5.683, 5.15], [0.0, 7.104, 7.209], [2.009, 8.524, 7.209], [2.009, 9.945, 5.15], [4.018, 0.0, 1.03], [4.018, 1.421, 3.09], [6.028, 2.842, 3.09], [6.028, 4.262, 1.03], [4.018, 0.0, 5.15], [4.018, 1.421, 7.209], [6.028, 2.842, 7.209], [6.028, 4.262, 5.15], [4.018, 5.683, 1.03], [4.018, 7.104, 3.09], [6.028, 8.524, 3.09], [6.028, 9.945, 1.03], [4.018, 5.683, 5.15], [4.018, 7.104, 7.209], [6.028, 8.524, 7.209], [6.028, 9.945, 5.15]]}, "structure_after_relaxing": {"cell_A": [[8.037, 0.0, 0.0], [0.0, 11.366, 0.0], [0.0, 0.0, 8.287]], "symbols": ["Hg", "S", "Hg", "S", "Hg", "S", "Hg", "S", "Hg", "S", "Cd", "S", "Mg", "S", "Mg", "S", "Hg", "S", "Cd", "S", "Mg", "S", "Mg", "S", "Mg", "S", "Mg", "S", "Mg", "S", "Mg", "S"], "positions_A": [[-0.008, -0.006, 1.022], [-0.007, 1.405, 3.126], [2.038, 2.914, 3.124], [2.047, 4.35, 1.035], [-0.052, -0.069, 5.211], [-0.047, 1.474, 7.249], [2.059, 2.902, 7.233], [2.04, 4.415, 5.177], [-0.072, 5.788, 1.0], [-0.053, 7.098, 3.192], [2.051, 8.501, 3.151], [2.016, 9.815, 0.991], [-0.007, 5.704, 5.186], [-0.024, 7.165, 7.141], [2.013, 8.484, 7.245], [2.08, 9.901, 5.262], [4.038, 0.004, 0.997], [4.038, 1.337, 3.163], [6.012, 2.92, 3.136], [5.925, 4.243, 0.984], [4.018, -0.014, 5.18], [4.115, 1.4, 7.161], [6.027, 2.897, 7.25], [6.042, 4.307, 5.257], [4.022, 5.755, 1.027], [4.108, 7.021, 3.109], [6.024, 8.522, 3.111], [6.035, 9.76, 1.025], [4.074, 5.739, 5.184], [4.004, 7.07, 7.248], [5.978, 8.497, 7.236], [5.911, 9.824, 5.178]]}}, "second_layer": {"material": "GaP0.75Sb0.25", "cell": "one special quasirandom structure of 32 atoms", "unstrained_a_by_Vegards_law_A": 5.604, "mean_strain_in_plane_percent": 1.41, "strain_along_growth_axis_percent": -0.67, "mean_tensile_stress_in_plane_GPa": 2.5, "mean_bond_lengths_A": {"Ga–P": 2.399, "Ga–Sb": 2.592}, "band_gap_eV": {"HSE06": 1.515, "HSE06 with spin–orbit coupling": 1.44}, "HSE06_valleys_above_conduction_edge_eV": {"L": [0.02, 0.0, 0.21, 0.22], "Γ": [0.05], "Δ": [0.17, 0.15, 0.14], "X": [0.25, 0.21, 0.14]}, "splitting_of_top_two_valence_bands_from_its_parents_under_this_strain_eV": 0.113, "small_cells_own_highest_level_above_the_valence_edge_eV": 0.07, "structure_before_relaxing": {"cell_A": [[8.037, 0.0, 0.0], [0.0, 11.366, 0.0], [0.0, 0.0, 7.859]], "symbols": ["Ga", "P", "Ga", "P", "Ga", "P", "Ga", "P", "Ga", "P", "Ga", "P", "Ga", "Sb", "Ga", "P", "Ga", "P", "Ga", "P", "Ga", "Sb", "Ga", "Sb", "Ga", "P", "Ga", "P", "Ga", "Sb", "Ga", "P"], "positions_A": [[0.0, 0.0, 0.982], [0.0, 1.421, 2.947], [2.009, 2.842, 2.947], [2.009, 4.262, 0.982], [0.0, 0.0, 4.912], [0.0, 1.421, 6.877], [2.009, 2.842, 6.877], [2.009, 4.262, 4.912], [0.0, 5.683, 0.982], [0.0, 7.104, 2.947], [2.009, 8.524, 2.947], [2.009, 9.945, 0.982], [0.0, 5.683, 4.912], [0.0, 7.104, 6.877], [2.009, 8.524, 6.877], [2.009, 9.945, 4.912], [4.018, 0.0, 0.982], [4.018, 1.421, 2.947], [6.028, 2.842, 2.947], [6.028, 4.262, 0.982], [4.018, 0.0, 4.912], [4.018, 1.421, 6.877], [6.028, 2.842, 6.877], [6.028, 4.262, 4.912], [4.018, 5.683, 0.982], [4.018, 7.104, 2.947], [6.028, 8.524, 2.947], [6.028, 9.945, 0.982], [4.018, 5.683, 4.912], [4.018, 7.104, 6.877], [6.028, 8.524, 6.877], [6.028, 9.945, 4.912]]}, "structure_after_relaxing": {"cell_A": [[8.037, 0.0, 0.0], [0.0, 11.366, 0.0], [0.0, 0.0, 7.872]], "symbols": ["Ga", "P", "Ga", "P", "Ga", "P", "Ga", "P", "Ga", "P", "Ga", "P", "Ga", "Sb", "Ga", "P", "Ga", "P", "Ga", "P", "Ga", "Sb", "Ga", "Sb", "Ga", "P", "Ga", "P", "Ga", "Sb", "Ga", "P"], "positions_A": [[0.023, 0.0, 1.019], [0.017, 1.394, 2.933], [2.001, 2.768, 2.941], [1.985, 4.228, 1.048], [0.002, 0.027, 4.887], [0.031, 1.397, 6.914], [1.89, 2.934, 6.891], [1.976, 4.231, 4.849], [0.003, 5.59, 1.137], [0.024, 7.143, 2.918], [1.988, 8.513, 2.924], [1.99, 9.994, 1.055], [0.131, 5.71, 4.757], [0.022, 7.146, 6.908], [2.006, 8.786, 6.908], [1.991, 9.99, 4.85], [4.001, -0.112, 1.124], [3.997, 1.384, 2.925], [6.026, 2.655, 2.857], [6.053, 4.218, 1.081], [4.02, -0.081, 4.768], [4.01, 1.401, 6.902], [6.175, 2.83, 7.041], [6.04, 4.245, 4.881], [4.015, 5.566, 1.107], [3.992, 7.128, 2.922], [6.048, 8.488, 2.947], [6.048, 9.984, 1.045], [3.868, 5.679, 4.785], [3.993, 7.151, 6.906], [6.028, 8.747, 6.877], [6.048, 9.989, 4.845]]}}, "superlattice_before_relaxing": {"cell_A": [[8.037, 0.0, 0.0], [0.0, 11.366, 0.0], [0.0, 0.0, 32.318]], "symbols": ["Hg", "S", "Hg", "S", "Hg", "S", "Hg", "S", "Hg", "S", "Cd", "S", "Mg", "S", "Mg", "S", "Hg", "S", "Cd", "S", "Mg", "S", "Mg", "S", "Mg", "S", "Mg", "S", "Mg", "S", "Mg", "S", "Hg", "S", "Hg", "S", "Hg", "S", "Hg", "S", "Hg", "S", "Cd", "S", "Mg", "S", "Mg", "S", "Hg", "S", "Cd", "S", "Mg", "S", "Mg", "S", "Mg", "S", "Mg", "S", "Mg", "S", "Mg", "S", "Ga", "P", "Ga", "P", "Ga", "P", "Ga", "P", "Ga", "P", "Ga", "P", "Ga", "Sb", "Ga", "P", "Ga", "P", "Ga", "P", "Ga", "Sb", "Ga", "Sb", "Ga", "P", "Ga", "P", "Ga", "Sb", "Ga", "P", "Ga", "P", "Ga", "P", "Ga", "P", "Ga", "P", "Ga", "P", "Ga", "P", "Ga", "Sb", "Ga", "P", "Ga", "P", "Ga", "P", "Ga", "Sb", "Ga", "Sb", "Ga", "P", "Ga", "P", "Ga", "Sb", "Ga", "P"], "positions_A": [[8.029, 11.36, 1.022], [8.03, 1.405, 3.126], [2.038, 2.914, 3.124], [2.047, 4.35, 1.035], [7.985, 11.297, 5.211], [7.99, 1.474, 7.249], [2.059, 2.902, 7.233], [2.04, 4.415, 5.177], [7.965, 5.788, 1.0], [7.984, 7.098, 3.192], [2.051, 8.501, 3.151], [2.016, 9.815, 0.991], [8.03, 5.704, 5.186], [8.013, 7.165, 7.141], [2.013, 8.484, 7.245], [2.08, 9.901, 5.262], [4.038, 0.004, 0.997], [4.038, 1.337, 3.163], [6.012, 2.92, 3.136], [5.925, 4.243, 0.984], [4.018, 11.352, 5.18], [4.115, 1.4, 7.161], [6.027, 2.897, 7.25], [6.042, 4.307, 5.257], [4.022, 5.755, 1.027], [4.108, 7.021, 3.109], [6.024, 8.522, 3.111], [6.035, 9.76, 1.025], [4.074, 5.739, 5.184], [4.004, 7.07, 7.248], [5.978, 8.497, 7.236], [5.911, 9.824, 5.178], [8.029, 11.36, 9.309], [8.03, 1.405, 11.413], [2.038, 2.914, 11.411], [2.047, 4.35, 9.322], [7.985, 11.297, 13.498], [7.99, 1.474, 15.536], [2.059, 2.902, 15.52], [2.04, 4.415, 13.464], [7.965, 5.788, 9.287], [7.984, 7.098, 11.479], [2.051, 8.501, 11.437], [2.016, 9.815, 9.278], [8.03, 5.704, 13.473], [8.013, 7.165, 15.428], [2.013, 8.484, 15.532], [2.08, 9.901, 13.549], [4.038, 0.004, 9.284], [4.038, 1.337, 11.45], [6.012, 2.92, 11.423], [5.925, 4.243, 9.271], [4.018, 11.352, 13.467], [4.115, 1.4, 15.448], [6.027, 2.897, 15.537], [6.042, 4.307, 13.544], [4.022, 5.755, 9.314], [4.108, 7.021, 11.396], [6.024, 8.522, 11.398], [6.035, 9.76, 9.312], [4.074, 5.739, 13.471], [4.004, 7.07, 15.535], [5.978, 8.497, 15.523], [5.911, 9.824, 13.465], [0.023, 0.0, 17.593], [0.017, 1.394, 19.507], [2.001, 2.768, 19.515], [1.985, 4.228, 17.622], [0.002, 0.027, 21.461], [0.031, 1.397, 23.488], [1.89, 2.934, 23.465], [1.976, 4.231, 21.423], [0.003, 5.59, 17.711], [0.024, 7.143, 19.492], [1.988, 8.513, 19.498], [1.99, 9.994, 17.629], [0.131, 5.71, 21.331], [0.022, 7.146, 23.482], [2.006, 8.786, 23.482], [1.991, 9.99, 21.424], [4.001, 11.254, 17.698], [3.997, 1.384, 19.499], [6.026, 2.655, 19.43], [6.053, 4.218, 17.655], [4.02, 11.285, 21.342], [4.01, 1.401, 23.476], [6.175, 2.83, 23.615], [6.04, 4.245, 21.455], [4.015, 5.566, 17.681], [3.992, 7.128, 19.496], [6.048, 8.488, 19.521], [6.048, 9.984, 17.619], [3.868, 5.679, 21.358], [3.993, 7.151, 23.48], [6.028, 8.747, 23.451], [6.048, 9.989, 21.419], [0.023, 0.0, 25.465], [0.017, 1.394, 27.379], [2.001, 2.768, 27.387], [1.985, 4.228, 25.494], [0.002, 0.027, 29.333], [0.031, 1.397, 31.36], [1.89, 2.934, 31.337], [1.976, 4.231, 29.294], [0.003, 5.59, 25.583], [0.024, 7.143, 27.364], [1.988, 8.513, 27.37], [1.99, 9.994, 25.501], [0.131, 5.71, 29.203], [0.022, 7.146, 31.354], [2.006, 8.786, 31.354], [1.991, 9.99, 29.296], [4.001, 11.254, 25.57], [3.997, 1.384, 27.371], [6.026, 2.655, 27.302], [6.053, 4.218, 25.526], [4.02, 11.285, 29.214], [4.01, 1.401, 31.348], [6.175, 2.83, 31.487], [6.04, 4.245, 29.327], [4.015, 5.566, 25.553], [3.992, 7.128, 27.368], [6.048, 8.488, 27.393], [6.048, 9.984, 25.491], [3.868, 5.679, 29.23], [3.993, 7.151, 31.352], [6.028, 8.747, 31.323], [6.048, 9.989, 29.291]]}, "superlattice_after_relaxing": {"cell_A": [[8.037, 0.0, 0.0], [0.0, 11.366, 0.0], [0.0, 0.0, 32.318]], "symbols": ["Hg", "S", "Hg", "S", "Hg", "S", "Hg", "S", "Hg", "S", "Cd", "S", "Mg", "S", "Mg", "S", "Hg", "S", "Cd", "S", "Mg", "S", "Mg", "S", "Mg", "S", "Mg", "S", "Mg", "S", "Mg", "S", "Hg", "S", "Hg", "S", "Hg", "S", "Hg", "S", "Hg", "S", "Cd", "S", "Mg", "S", "Mg", "S", "Hg", "S", "Cd", "S", "Mg", "S", "Mg", "S", "Mg", "S", "Mg", "S", "Mg", "S", "Mg", "S", "Ga", "P", "Ga", "P", "Ga", "P", "Ga", "P", "Ga", "P", "Ga", "P", "Ga", "Sb", "Ga", "P", "Ga", "P", "Ga", "P", "Ga", "Sb", "Ga", "Sb", "Ga", "P", "Ga", "P", "Ga", "Sb", "Ga", "P", "Ga", "P", "Ga", "P", "Ga", "P", "Ga", "P", "Ga", "P", "Ga", "P", "Ga", "Sb", "Ga", "P", "Ga", "P", "Ga", "P", "Ga", "Sb", "Ga", "Sb", "Ga", "P", "Ga", "P", "Ga", "Sb", "Ga", "P"], "positions_A": [[8.047, 11.551, 0.785], [8.035, 1.173, 3.175], [1.998, 2.706, 3.143], [1.974, 4.115, 0.959], [8.002, 11.08, 5.27], [7.993, 1.284, 7.3], [2.055, 2.741, 7.249], [2.031, 4.255, 5.192], [7.987, 5.835, 1.027], [7.958, 6.942, 3.338], [2.027, 8.317, 3.133], [1.954, 9.836, 1.083], [8.018, 5.537, 5.302], [8.031, 6.995, 7.246], [2.033, 8.306, 7.297], [2.094, 9.684, 5.298], [4.038, 0.014, 1.14], [4.037, 1.206, 3.396], [6.058, 2.698, 3.288], [6.04, 4.053, 1.118], [4.014, 11.147, 5.332], [4.11, 1.221, 7.284], [6.029, 2.704, 7.317], [6.033, 4.153, 5.361], [4.018, 5.425, 1.233], [4.104, 6.847, 3.199], [6.02, 8.373, 3.089], [6.098, 9.778, 1.041], [4.064, 5.581, 5.29], [4.025, 6.907, 7.339], [6.003, 8.331, 7.275], [5.908, 9.632, 5.207], [8.023, 11.187, 9.381], [8.036, 1.226, 11.495], [2.039, 2.758, 11.469], [2.062, 4.173, 9.368], [8.002, 11.158, 13.612], [8.01, 1.31, 15.686], [2.063, 2.94, 15.821], [2.02, 4.217, 13.548], [7.98, 5.619, 9.39], [7.968, 6.921, 11.589], [2.042, 8.31, 11.467], [2.014, 9.638, 9.326], [8.02, 5.515, 13.569], [8.025, 6.965, 15.586], [2.007, 8.392, 15.616], [2.073, 9.711, 13.58], [4.045, -0.182, 9.406], [4.033, 1.162, 11.56], [6.013, 2.734, 11.457], [5.94, 4.069, 9.324], [4.003, 11.171, 13.569], [4.062, 1.244, 15.558], [6.017, 2.746, 15.568], [6.026, 4.131, 13.572], [4.041, 5.574, 9.386], [4.101, 6.832, 11.479], [6.008, 8.34, 11.466], [6.037, 9.569, 9.373], [4.045, 5.542, 13.551], [4.023, 6.956, 15.605], [6.021, 8.429, 15.61], [5.92, 9.668, 13.513], [0.01, -0.023, 17.63], [0.016, 1.544, 19.42], [2.005, 2.925, 19.505], [2.011, 4.486, 17.716], [-0.001, 0.204, 21.397], [0.03, 1.569, 23.42], [1.889, 3.1, 23.426], [1.974, 4.388, 21.396], [-0.047, 5.737, 17.612], [0.02, 7.327, 19.376], [2.002, 8.707, 19.449], [2.01, 10.05, 17.518], [0.127, 5.865, 21.21], [0.021, 7.306, 23.372], [2.009, 8.946, 23.417], [1.99, 10.165, 21.374], [4.009, 11.348, 17.558], [3.998, 1.539, 19.337], [6.027, 2.835, 19.31], [6.021, 4.382, 17.507], [4.022, 11.458, 21.223], [4.009, 1.568, 23.375], [6.173, 2.997, 23.553], [6.045, 4.385, 21.371], [4.06, 5.748, 17.644], [3.998, 7.318, 19.435], [6.037, 8.673, 19.503], [6.027, 10.044, 17.568], [3.875, 5.823, 21.274], [3.995, 7.306, 23.4], [6.026, 8.91, 23.401], [6.048, 10.164, 21.388], [0.02, 0.164, 25.378], [0.016, 1.56, 27.283], [2.005, 2.932, 27.314], [1.986, 4.4, 25.437], [-0.001, 0.17, 29.206], [0.02, 1.617, 31.134], [1.906, 3.047, 31.181], [1.998, 4.413, 29.21], [0.001, 5.761, 25.487], [0.022, 7.307, 27.275], [1.99, 8.678, 27.306], [1.988, 10.157, 25.436], [0.132, 5.851, 29.098], [0.032, 7.362, 31.181], [2.072, 8.892, 31.273], [1.999, 10.154, 29.242], [4.002, 11.419, 25.476], [3.999, 1.551, 27.283], [6.027, 2.829, 27.255], [6.052, 4.386, 25.468], [4.018, 11.442, 29.115], [3.998, 1.522, 31.263], [6.14, 2.94, 31.391], [6.015, 4.439, 29.286], [4.016, 5.736, 25.491], [3.992, 7.303, 27.304], [6.046, 8.653, 27.332], [6.048, 10.147, 25.433], [3.859, 5.905, 29.199], [3.981, 7.208, 31.426], [5.962, 8.814, 31.211], [6.035, 10.15, 29.237]]}, "run_times": ["r²SCAN+rVV10 relaxation of a strained layer in VASP, 2 runs (32 atoms): 1,209 to 5,069 s each on 16 vCPUs (AMD EPYC).", "r²SCAN and HSE06 levels of a strained layer in VASP, 2 runs (32 atoms): 1,565 to 2,486 s each on 16 vCPUs (AMD EPYC, Intel Xeon).", "r²SCAN levels of a strained layer, without and with spin–orbit coupling, in VASP, 2 runs (32 atoms): 703 to 800 s each on 16 vCPUs (AMD EPYC).", "r²SCAN relaxation of the superlattice in VASP (128 atoms): 4,548 s on 60 vCPUs (AMD EPYC)."]}